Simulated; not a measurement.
{"formula": "NbRhPt", "space_group": "Cmcm", "property": "electric field gradients and quadrupole couplings", "method": {"name": "r²SCAN", "program": "dft", "known_error": "These runs use's own PAW data, which differ from the ground state's."}, "notes": ["The gradients are for atoms at rest. Vzz is the tensor's principal value of largest size. A coupling is the size of eQVzz/h, for the isotope's tabulated quadrupole moment Q (Stone, IAEA, INDC(NDS)-0833, 2021).", "Spin–orbit coupling is left out, which can move the gradients at and beside Pt. In our tests it moved some heavy elements' by next to nothing, and Bi's in Bi₂Se₃ by over half.", "We haven't compared a gradient at Pt with measurement, so the known error doesn't cover it."], "caution": "Some of these results are doubtful; see the notes after them.", "values": {"sites": {"Nb": {"Vzz_1e21_V_per_m2": -1.02, "asymmetry": 0.1, "isotope": "93Nb", "quadrupole_coupling_size_MHz": 7.86, "highest_NQR_line_MHz": 1.31}, "Rh": {"Vzz_1e21_V_per_m2": -1.07, "asymmetry": 0.79}, "Pt": {"Vzz_1e21_V_per_m2": 9.96, "asymmetry": 0.26, "Vzz_axis": "along a"}}}, "structure": {"cell": {"a": 3.885, "b": 11.979, "c": 3.999}, "sites": [["Nb", "4c", 0, 0.1004, 0.25], ["Rh", "4c", 0, 0.7505, 0.25], ["Pt", "4c", 0, 0.4219, 0.25]], "relaxed_in": "r²SCAN", "starting_structure": "a calculated one from the Alexandria database"}, "ground_state": {"method": "r²SCAN", "program": "dft", "energy_above_hull_meV_per_atom": 35, "magnetic_order": "none"}, "notes_on_the_results": {"notes": ["By Löwdin's projections in the DFT code, Pt's d orbitals hold 8.88 electrons, and dxy + dx²−y² − (dxz + dyz)/2 − dz² is +0.02, with z along the axis of Vzz. These counts move charge from anions to cations, so they compare only between sites with like neighbours, and to about 0.03 electron. A positive imbalance makes Vzz more positive, but uneven p orbitals, which aren't counted, often outweigh it.", "The gradient at Pt is what is left of large parts that cancel.", "At Nb and Rh, a coarser mesh of k-points may change the gradient by up to a quarter, or by 0.04 × 10²¹ V/m² where it is small."]}, "run_times": {"this_property": ["r²SCAN single point with electric field gradients (6 atoms, 4,200 k-points): 90 s on 4 vCPUs (Intel Xeon).", "r²SCAN single point with electric field gradients on a coarser k-mesh as a check (6 atoms, 2,112 k-points): 63 s on 4 vCPUs (Intel Xeon).", "r²SCAN single point (6 atoms, 972 k-points): 17 s on 4 vCPUs (AMD EPYC).", "Together these used 11 vCPU-minutes."]}}